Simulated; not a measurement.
{"formula": "YbGa2Al2", "space_group": "I4/mmm", "property": "relaxed structure and formation energy", "method": {"name": "r²SCAN", "program": "dft", "known_error": "On alloys and other crystals with few anions or none in our tests, it missed measured formation enthalpies by 0.05 eV per atom and volumes by 1.5% on average."}, "notes": ["A learned potential took the relaxation's first steps, and DFT finished it. No distortion of lower symmetry was looked for, except any that an order of spins or orbitals brings, so the crystal may be unstable against one.", "The values with spin–orbit coupling rest on a further run, with no atom moved. All the others leave it out.", "The hull is built from a list of measured and predicted phases of these elements, in the same method. Most of those were relaxed by a learned potential and then loosely by DFT, which in a few left the potential's cell as it was.", "The states at the Fermi level are averaged over about 0.1 eV.", "The formation energy is relative to fcc Yb, α-Ga and fcc Al.", "Our list of phases has no other structure of this formula, so none was compared.", "r²SCAN binds trivalent Yb too weakly, by about 0.6 eV for each Yb atom beyond its usual error, and divalent YbCl₂ by 0.4, in our tests against measurement. It also puts Yb's filled 4f levels too high, which narrows the gap of a compound of divalent Yb or closes it."], "values": {"formation_energy_eV_per_atom": -0.435, "energy_above_hull_meV_per_atom": 0, "cohesive_energy_eV_per_atom": 3.41, "band_gap_eV": 0.0, "states_at_fermi_level_per_eV_per_atom": 0.32, "unenhanced_sommerfeld_coefficient_mJ_per_K2_per_mol_of_atoms": 0.74, "density_g_per_cm3": 6.39, "volume_Å3_per_atom": 19.03, "magnetic_order": "none", "formation_energy_with_spin_orbit_eV_per_atom": -0.431, "band_gap_with_spin_orbit_eV": 0.0, "states_at_fermi_level_with_spin_orbit_per_eV_per_atom": 0.42, "dimensions_of_bonding": 3, "is_polar": false, "nearest_neighbours_Å": {"Ga–Ga": 2.43, "Ga–Al": 2.58, "Yb–Ga": 3.2}, "neighbours": {"Yb": "8 Ga at 3.20 Å and 8 Al at 3.43 Å", "Ga": "1 Ga at 2.43 Å, 4 Al at 2.58 Å and 4 Yb at 3.20 Å", "Al": "4 Ga at 2.58 Å, 4 Al at 2.96 Å and 4 Yb at 3.43 Å [distorted cuboctahedron]"}, "lowest_mixture_of_other_formulas": [{"formula": "YbGa2", "space_group": "P6_3/mmc", "share_of_atoms": 0.6, "formation_energy_eV_per_atom": -0.668, "structure_is_from": "the Materials Project"}, {"formula": "Al", "share_of_atoms": 0.4}], "energy_above_that_mixture_meV_per_atom": -34}, "structure": {"cell": {"a": 4.179, "c": 10.897}, "sites": [["Yb", "2a", 0, 0, 0], ["Ga", "4e", 0, 0, 0.3884], ["Al", "4d", 0, 0.5, 0.25]], "relaxed_in": "r²SCAN", "before_relaxation": {"source": "a calculated one from the Materials Project", "space_group": "I4/mmm", "cell": {"a": 4.255, "c": 10.928}, "sites": [["Yb", "2a", 0, 0, 0], ["Ga", "4e", 0, 0, 0.3873], ["Al", "4d", 0, 0.5, 0.25]]}}, "notes_on_the_results": {"notes": ["The relaxed crystal is itself among the listed phases, one from the Materials Project, and the Materials Project or the COD lists a sample in its space group.", "No lower state came from starting with parallel or opposed spins."]}, "run_times": {"relaxation_and_ground_state": ["r²SCAN single point, 9 runs: from 8 s (5 atoms, 392 k-points, light settings) to 31 s (10 atoms, 200 k-points, spin-polarised, light settings) on 4 vCPUs, summing to 2.5 min.", "r²SCAN single point (10 atoms, 288 k-points, spin-polarised, light settings): 23 s on 16 vCPUs (AMD EPYC).", "r²SCAN relaxation, 2 runs (5 atoms): 27 s (400 k-points, 5 steps) and 36 s (864 k-points, 4 steps) on 4 vCPUs (AMD EPYC).", "r²SCAN single point with band energies (5 atoms, 512 k-points, bands at 187 k-points): 18 s on 4 vCPUs (AMD EPYC).", "r²SCAN single point with density of states (5 atoms, 243 k-points, 1,944-point k-mesh for the density of states): 7 s on 4 vCPUs (AMD EPYC).", "r²SCAN+SOC single point with density of states (5 atoms, 243 k-points, 1,944-point k-mesh for the density of states): 30 s on 16 vCPUs (AMD EPYC).", "Together these used 30 vCPU-minutes."]}}